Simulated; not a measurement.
{"formula": "Ru2ZnSn", "space_group": "Fm-3m", "property": "Mössbauer parameters", "of": {"nucleus": "99Ru"}, "method": {"name": "r²SCAN", "program": "our DFT code", "known_error": "In our tests its isomer shifts missed 11 measured ones by 0.06 mm/s on average, of a range of 1.9."}, "notes": ["The parameters are for atoms at rest. Velocities are for the γ ray of 89.4 keV.", "The hyperfine field rests on the calculated magnetic order, leaves out its orbital and dipolar parts, which can be as large, and isn't given as a value. In our tests on two oxides, with parallel spins, it was 0.9 and 2.9 times the measured one.", "The isomer shift is against Ru metal, from the density at the nucleus by a straight line that is fitted to the measured shifts of 11 sites. Four of those are complex ions, which we calculated in salts of our own choice.", "The values leave out spin–orbit coupling."], "caution": "The crystal's structure or ground state is in some doubt; see the notes after the results.", "values": {"sites": {"Ru": {"isomer_shift_mm_per_s": -0.69, "quadrupole_coupling_mm_per_s": 0, "contact_hyperfine_field_T": null}}}, "structure": {"cell": {"a": 6.202}, "sites": [["Ru", "8c", 0.25, 0.25, 0.25], ["Zn", "4a", 0, 0, 0], ["Sn", "4b", 0.5, 0.5, 0.5]], "relaxed_in": "r²SCAN", "starting_structure": "a calculated one from the Alexandria database"}, "ground_state": {"method": "r²SCAN", "program": "our DFT code", "energy_above_hull_meV_per_atom": 74, "magnetic_order": "ferromagnetic", "kind_of_order_is_decided_in_this_method": false}, "repeats": [{"of": "a Mössbauer calculation", "report": ["Where the record gives no value, any figure that this repeat has for it isn't a value either.", "Mössbauer parameters of ⁹⁹Ru, by VASP in r²SCAN, for the crystal at rest. Every atom is held where it was in our DFT code's calculation of the quadrupole splitting.", "Ru: no quadrupole splitting.", "By ABINIT in r²SCAN, with every atom held where it was in our DFT code's calculation, the isomer shift of ⁹⁹Ru is −0.69 mm/s at Ru. ABINIT freezes the core electrons, so it has a straight-line calibration of its own, which misses 11 measured sites by 0.06 mm/s on average.", "ABINIT's shift is for our DFT code's structure, and comes from a line of its own, fitted to nearly the same measured crystals. The number of sites follows from the structure, which the repeat holds, so it isn't checked."]}], "notes_on_the_results": {"notes": ["At Ru the calculation gives a contact hyperfine field of −4.7 T, counted as positive along the crystal's net spin moment.", "By Löwdin's projections, Ru's d orbitals hold 7.74 electrons. These counts move charge from anions to cations, so they compare only between sites with like neighbours, and to about 0.03 electron.", "The remaining notes are on the crystal's structure and ground state.", "The magnetic order is undecided, since the lowest states are too close to rank with confidence. DFT often gives a metal weak moments that the real one lacks, so this one's may not be real."]}, "run_times": {"this_property": ["Our DFT code, r²SCAN single point with electric field gradients (4 atoms, 26×26×26 k-mesh, spin-polarised): 52 s on 16 vCPUs (Intel Xeon).", "Our DFT code, r²SCAN single point with electric field gradients (4 atoms, 19×19×19 k-mesh, spin-polarised): 84 s on 4 vCPUs (Intel Xeon).", "Our DFT code, r²SCAN single point (4 atoms, 15×15×15 k-mesh, spin-polarised): 50 s on 4 vCPUs (Intel Xeon).", "Together these used 23 vCPU-minutes."]}}